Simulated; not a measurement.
{"formula": "HfSnF6", "space_group": "Fm-3m", "property": "refractive index and optical absorption", "method": {"name": "r²SCAN by independent particles, moved to HSE06's gap, without excitons, local fields, phonons or spin–orbit coupling", "program": "dft", "known_error": "In our tests on 54 crystals with direct gaps over 1.2 eV, it missed the refractive index measured below the gap by 3% on average, while Abbe numbers were about a quarter too high, and absorption near the edge was often only half the measured."}, "notes": ["The onsets rest on HSE06's gap, which is too narrow in such halides, and leave out excitons, which lower a real edge and so take back part of that error. In our tests on five, that gap lay from 1.5 eV under the measured edge of absorption to 0.3 above it.", "The remaining notes are on the crystal's structure and ground state.", "The gap of a halide in r²SCAN is typically 25 to 35% too narrow, by our tests.", "With spin–orbit coupling a gap in r²SCAN is usually too narrow, so it needn't be nearer the real one than the gap without."], "caution": "Some of these results are doubtful; see the notes after them.", "values": {"refractive_index_at_long_wavelengths": 1.51, "electronic_permittivity": 2.27, "refractive_index_at_589_nm": 1.53, "abbe_number": 35, "onset_of_direct_absorption_at_1_per_μm_eV": 5.77, "onset_above_band_gap_eV": 0.0, "onset_of_direct_absorption_at_10_per_μm_eV": 6.07, "direct_absorption_at_589_nm_per_μm": 0, "efficiency_of_an_ideal_solar_cell_0.5_μm_thick_by_direct_absorption_percent": 0.0}, "structure": {"cell": {"a": 8.804}, "sites": [["Hf", "4a", 0, 0, 0], ["Sn", "4b", 0.5, 0.5, 0.5], ["F", "24e", 0.2277, 0, 0]], "relaxed_in": "r²SCAN", "starting_structure": "a calculated one, made by putting other elements into a structure from the Materials Project or the Crystallography Open Database and relaxing it with the learned potential PET-OMat"}, "ground_state": {"method": "r²SCAN", "program": "dft", "energy_above_hull_meV_per_atom": 75, "magnetic_order": "none"}, "notes_on_the_results": {"notes": ["Every transition is moved up by 0.83 eV, which makes the least direct gap 5.76 eV, as in HSE06. That is also its band gap.", "The transition across r²SCAN's least direct gap, at L, is allowed: its Kane energy 2|p|²/m is 1.69 eV, as a mean over polarisations.", "Up to 13 eV, the mean ε₂, smoothed, has peaks of 4.1 at 7.1 eV, 4.2 at 10.0 eV and 0.91 at 11.9 eV.", "Spin–orbit coupling, which is left out, narrows the least direct gap by 0.09 eV, and may move the onsets by as much.", "The remaining notes are on the crystal's structure and ground state.", "The crystal lies 75 meV per atom above another structure of this formula, one built by analogy with a form of ZrSnF₆, in space group P2/c."]}, "run_times": {"this_property": ["HSE06 single point with band energies (8 atoms, 3×3×3 k-mesh, bands at 1 k-point): 10 s on 16 vCPUs (AMD EPYC).", "r²SCAN single point with independent-particle optics, 2 runs (8 atoms, 5×5×5 k-mesh): 6 s (1 k-point for the optics, 25 empty bands) and 31 s (38 empty bands) on 4 vCPUs (AMD EPYC).", "Together these used 5.1 vCPU-minutes."]}}